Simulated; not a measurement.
{"formula": "Ba3Tb2P4S16", "space_group": "Pbcn", "property": "relaxed structure and ground state", "method": {"name": "PBE+D3", "program": "our DFT code", "in_general": "The crystal is relaxed with density functional theory in our DFT code, a plane-wave PAW code, using PBE+D3, with spin. That is PBE, a GGA functional, with the D3(BJ) correction for dispersion forces. DFT starts from a learned potential's guess (PET-MAD or PET-OMat) where that lies near the starting structure, and from the starting structure too where the guess goes far. A few collinear magnetic orders are tried wherever a moment survives, and the relaxation keeps the starting symmetry unless such an order lowers it. All this is at 0 K, for perfectly ordered crystals, without zero-point energy, spin–orbit coupling or a Hubbard U.", "caveats": ["Holding 4f in the core can leave false steps in formation energy against La and Lu, which keep it in the valence. We haven't measured them in PBE+D3. A frozen 4f shell overstates the lanthanides' contraction. In our r²SCAN tests against measured cells, insulators' volumes were typically 2% too large with Pr or Nd and 1 to 2% too small with Dy to Tm, against 0.5% too large with Y, La or Lu.", "Our PAW files hold the 4f electrons of Tb in the core, as those of a trivalent ion, so its 4f moments and levels are left out unless a method treats that shell by name."]}, "notes": ["Tb is calculated as trivalent, with its 4f electrons held in the core, so their moment and levels are left out. Its PAW file is pslibrary's, regenerated by Quantum ESPRESSO 7.5's atomic code with an added f projector that was set by agreement with VASP.", "Holding 4f in the core can leave false steps in formation energy against La and Lu, which keep it in the valence. We haven't measured them in PBE+D3. A frozen 4f shell overstates the lanthanides' contraction. In our r²SCAN tests against measured cells, insulators' volumes were typically 2% too large with Pr or Nd and 1 to 2% too small with Dy to Tm, against 0.5% too large with Y, La or Lu."], "values": {"volume_Å3_per_atom": 24.3, "density_g_per_cm3": 3.74, "formation_energy_eV_per_atom": -1.252, "band_gap_eV": 2.28, "least_direct_gap_eV": 2.28, "magnetic_order_without_4f_moments": "none"}, "structure": {"cell": {"a": 18.969, "b": 10.204, "c": 12.553}, "sites": [["Ba", "4c", 0, 0.1188, 0.25], ["Ba", "8d", 0.2279, 0.2135, 0.6131], ["Tb", "8d", 0.074, 0.3713, 0.8879], ["P", "8d", 0.1034, 0.4951, 0.14], ["P", "8d", 0.1309, 0.0581, 0.9531], ["S", "8d", 0.0152, 0.3862, 0.0998], ["S", "8d", 0.0303, 0.1171, 0.9153], ["S", "8d", 0.0692, 0.3166, 0.6686], ["S", "8d", 0.1465, 0.0665, 0.1167], ["S", "8d", 0.1499, 0.1235, 0.3953], ["S", "8d", 0.1535, 0.4324, 0.2718], ["S", "8d", 0.1704, 0.4946, 0.5137], ["S", "8d", 0.1937, 0.2052, 0.8876]], "relaxed_in": "PBE+D3", "starting_structure": "a measured one from the Crystallography Open Database", "before_relaxation": {"space_group": "Pbcn", "cell": {"a": 19.113, "b": 10.261, "c": 12.616}, "sites": [["Ba", "4c", 0, 0.1196, 0.25], ["Ba", "8d", 0.2278, 0.2111, 0.6112], ["Tb", "8d", 0.0736, 0.3715, 0.887], ["P", "8d", 0.1027, 0.4954, 0.1397], ["P", "8d", 0.1312, 0.0609, 0.9514], ["S", "8d", 0.0163, 0.3868, 0.1001], ["S", "8d", 0.0316, 0.1175, 0.9142], ["S", "8d", 0.0695, 0.3189, 0.6675], ["S", "8d", 0.1469, 0.0689, 0.1127], ["S", "8d", 0.1503, 0.1181, 0.3945], ["S", "8d", 0.1528, 0.4327, 0.2698], ["S", "8d", 0.1684, 0.4938, 0.5139], ["S", "8d", 0.1929, 0.2058, 0.8854]]}}, "measured": ["The calculation began from the structure of COD 4000674 (Klawitter et al., Chemistry of Materials, 2005, doi:10.1021/cm051860n)."], "notes_on_the_results": {"notes": ["Relaxed Ba₃Tb₂P₄S₁₆: space group Pbcn, 100 atoms in the primitive cell, 24.30 Å³ per atom, 3.74 g/cm³", "Neighbours: Ba1 has 8 S at 3.23 to 3.38 Å [distorted BaS₈ cube]. Ba2 has 9 S at 3.20 to 3.51 Å. Tb has 8 S at 2.75 to 3.00 Å. P1 and P2 have 4 S at 2.01 to 2.09 Å. S1 and S3 have 1 P at 2.06 to 2.07 Å, 2 Tb at 2.81 to 3.00 Å and 1 Ba at 3.26 to 3.33 Å. S2 and S6 have 1 P at 2.01 to 2.06 Å, 1 Tb at 2.75 to 2.90 Å and 1 Ba at 3.23 to 3.35 Å. S4 has 1 P at 2.08 Å and 3 Ba (1 at 3.25, 1 at 3.27 and 1 at 3.29 Å). S5 has 1 P at 2.02 Å and 2 Ba at 3.24 and 3.38 Å. S7 and S8 have 1 P at 2.04 to 2.09 Å, 1 Tb at 2.78 to 2.83 Å and 2 Ba at 3.20 to 3.51 Å. The shortest Ba–P distance is 3.81 Å.", "Formation energy: −1.252 eV per atom, from bcc Ba (space group Im-3m), hcp Tb (space group P6_3/mmc), black P (space group Cmce; measured enthalpies usually start from red P or else from white P, which lies higher) and orthorhombic S₈ (space group Fddd).", "Magnetism: no moments survive from a start with parallel spins. Tb's 4f moment is left out, since its 4f electrons are held in the core.", "Band gap (PBE+D3): 2.28 eV, direct, at a point near k = (0, 0, 0.17). The conduction bands are as low at a point near k = (0.06, 0.18, 0.19), to within 0.01 eV. Here k is in the reciprocal axes of the conventional cell."]}, "run_times": {"this_calculation": ["The learned potential PET-OMat, first guess at the structure, which DFT may not use (100 atoms): 12 s on 4 vCPUs (Intel Xeon).", "Our DFT code, PBE+D3 single point, 2 runs (100 atoms): 53 s (18 k-points) and 2.3 min (4 k-points, spin-polarised) on 16 vCPUs (AMD EPYC).", "Our DFT code, PBE+D3 relaxation (100 atoms, 4 k-points, 10 steps): 4.1 min on 16 vCPUs (AMD EPYC).", "Our DFT code, PBE+D3 single point with band energies, 3 runs (100 atoms, 4 k-points): from 2.2 min (bands at 20 k-points) to 6.5 min (bands at 17 k-points) on 16 vCPUs, summing to 12 min.", "s-dftd3, D3 dispersion energies at several volumes (100 atoms): 2 s on 4 vCPUs (AMD EPYC).", "Together these used 5.2 vCPU-hours."]}}